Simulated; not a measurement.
{"formula": "Ti2Mo", "space_group": "I4/mmm", "property": "magnetic ordering temperature, exchange couplings and magnons", "method": {"name": "r²SCAN linear response, with a classical Monte Carlo", "program": "The DFT code and UppASD 6.0.2"}, "notes": ["The spins are turned slightly, with all the electrons free to relax, and the energy is mapped on E = −Σ J e·e over pairs of unit vectors, so a positive J favours parallel spins.", "The model leaves out anisotropy, which can hold a collinear order against a small gain.", "The Curie–Weiss temperature is much rougher than an ordering temperature, and can have the wrong sign where couplings compete.", "A coupling's neighbours are the number of such pairs that an atom of its first site has, on average."], "caution": "Some of these results are doubtful; see the notes after them.", "structure": {"cell": {"a": 3.213, "c": 9.602}, "sites": [["Ti", "4e", 0, 0, 0.349], ["Mo", "2a", 0, 0, 0]], "relaxed_in": "r²SCAN", "starting_structure": "a calculated one from the Open Quantum Materials Database"}, "values": {"curie_temperature_K": null, "mean_field_temperature_K": 158, "curie_weiss_temperature_K": 157, "model_keeps_the_order": false, "magnon_bandwidth_meV": null, "mean_spins_with_what_they_induce_μB": {"Ti": 0.44}, "chief_couplings": [{"pair": "Ti–Ti", "distance_Å": 2.9, "neighbours": 1, "J_meV": -8.8}, {"pair": "Ti–Ti", "distance_Å": 2.96, "neighbours": 4, "J_meV": 6.8}, {"pair": "Ti–Ti", "distance_Å": 3.21, "neighbours": 4, "J_meV": -1.3}, {"pair": "Ti–Ti", "distance_Å": 4.33, "neighbours": 4, "J_meV": 2.4}, {"pair": "Ti–Ti", "distance_Å": 4.54, "neighbours": 4, "J_meV": 3.8}, {"pair": "Ti–Ti", "distance_Å": 5.31, "neighbours": 8, "J_meV": 1.1}]}, "ground_state": {"method": "r²SCAN", "program": "dft", "energy_above_hull_meV_per_atom": 47, "magnetic_order": "ferromagnetic", "kind_of_order_is_decided_in_this_method": false}, "notes_on_the_results": {"notes": ["In this calculation it is a metal.", "All of one atom's couplings add up to: Ti +40.6 meV. The model fades them out between 12 and 24 Å, and each sum is of the faded ones, though the chief couplings are given whole.", "Cooled in UppASD, the model ends in a spiral with a period of about 43 Å, 0.14 meV per spin below this order. That gain is 0.7% of the cooled state's energy. In that state the Ti–Ti pairs at 4.33 Å that are parallel in this order have a mean cosine of +0.83, and the Ti–Ti pairs at 5.31 Å that are parallel in this order have a mean cosine of +0.77.", "In a classical Monte Carlo (UppASD) the cooled state orders at 95 K, against 158 K in mean field. Since that state isn't the collinear order that was calculated, only the mean-field figure, which is nearly the same for both, is given as a value. Moments this small change their size as they turn, which the model leaves out, so the temperatures may be wrong by a factor of two or more.", "The response is on a k-mesh of 1,728 points, with a smearing of 0.1 eV.", "A metal's distant couplings converge slowly. In our test on 142 metals of up to 16 atoms, by the force theorem, a k-mesh 1.5 times as fine, with the couplings faded out by 36 Å, changed the mean-field temperature by a median 1%. It changed those stiffnesses and magnon speeds that we would give as values by a median 3%, and one in ten by over 14%, and it reversed the order's stability against small turns in 9 of the metals.", "The remaining notes are on the crystal's structure and ground state.", "The crystal lies 47 meV per atom above another structure of this formula, one built by analogy with a form of TiTaMo, in space group C2/m.", "The magnetic order is undecided, since the lowest states are too close to rank with confidence. DFT often gives a metal weak moments that the real one lacks, so this one's may not be real."]}, "run_times": {"this_property": ["r²SCAN single point (3 atoms, 288 k-points, spin-polarised, light settings): 7 s on 4 vCPUs (AMD EPYC).", "r²SCAN single point with exchange couplings (3 atoms, 1,728 k-points, spin-polarised): 10 min on 4 vCPUs (Intel Xeon).", "UppASD, classical Heisenberg Monte Carlo temperature scan with the model's ground state (2 spins and 2,345 couplings per cell, supercells of some thousands of spins): 13 min on 4 vCPUs (AMD EPYC).", "Together these used 92 vCPU-minutes."]}}